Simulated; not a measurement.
{"formula": "BaSr4Ca", "space_group": "C2/m", "property": "magnetic moments under pressure", "method": {"name": "r²SCAN, from cells of slightly less and more volume with the shape and atoms relaxed, at 0 K", "program": "dft", "known_error": "In our tests of r²SCAN on three strongly magnetic metals, the net moment's fall with pressure was within 12% of the measured one in two of them, but three times too small in YFe₂, and in 29 crystals whose d ln m/d ln V was 1 or more, another meta-GGA found no magnetic order in half, and typically differed by a factor of two in the rest."}, "caution": "The crystal's structure or ground state is in some doubt; see the notes after the results.", "structure": {"cell": {"a": 14.218, "b": 4.29, "c": 12.261, "beta": 115.32}, "sites": [["Ba", "2a", 0, 0, 0], ["Sr", "4i", 0.3302, 0, 0.1772], ["Sr", "4i", 0.3375, 0, 0.6563], ["Ca", "2c", 0, 0, 0.5]], "relaxed_in": "r²SCAN", "starting_structure": "a calculated one from the Alexandria database"}, "values": {"log_moment_slope_with_log_volume": 0.13, "hydrostatic_bulk_modulus_GPa": 11.8}, "ground_state": {"method": "r²SCAN", "program": "dft", "energy_above_hull_meV_per_atom": 10, "magnetic_order": "antiferromagnetic"}, "notes_on_the_results": {"notes": ["With 2% less and more volume (steps of 0.02 in ln V), and the shape and atoms relaxed, in the same magnetic order, the pressure changes by +0.24 and −0.23 GPa, which is a bulk modulus of 11.8 GPa. Each 1% of volume changes a by 0.33%, b by 0.34% and c by 0.30%, and the angles too.", "The integral of the spin density's size, which is 0.61 μB per atom, changes by −0.30% when squeezed and by +0.22% when stretched, so d ln m/d ln V is 0.13.", "The remaining notes are on the crystal's structure and ground state.", "DFT often gives a metal weak moments that the real one lacks, so this one's may not be real."]}, "run_times": {"this_property": ["r²SCAN relaxation in a fixed cell, 9 runs (12 atoms, 144 k-points, spin-polarised): from 46 s (1 step) to 93 s (2 steps) on 16 vCPUs (Intel Xeon), summing to 10 min."]}}